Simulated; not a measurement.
{"formula": "NaTlRuBr6", "space_group": "C2", "property": "band gap", "method": {"name": "HSE06, without phonons or spin–orbit coupling", "program": "dft", "known_error": "In our one test on a magnet of a 4d or 5d metal HSE06's gap was about 2 eV wider than the measured one, and in 44 magnetic insulators of 3d metals it missed by 0.7 eV on average."}, "notes": ["Whether the gap is direct is judged in the zone of the magnetic cell, which is twice as large as the crystal's primitive cell and folds its bands.", "Spin–orbit coupling, which is left out, may change this gap.", "The remaining notes are on the crystal's structure and ground state.", "The magnetic orders were compared without spin–orbit coupling, which is strong on Ru, and can change which is lowest.", "r²SCAN+rVV10 can choose the wrong magnetic order, or give one to a crystal that really has none."], "caution": "The crystal's structure or ground state is in some doubt; see the notes after the results.", "structure": {"cell": {"a": 7.409, "b": 11.651, "c": 6.584, "beta": 92.05}, "sites": [["Na", "2a", 0, 0, 0], ["Tl", "2b", 0, 0.3077, 0.5], ["Ru", "2a", 0, 0.6463, 0], ["Br", "4c", 0.1443, 0.7997, 0.2124], ["Br", "4c", 0.1626, 0.4998, 0.2128], ["Br", "4c", 0.2455, 0.1387, 0.2406]], "relaxed_in": "r²SCAN+rVV10", "starting_structure": "a calculated one from the Alexandria database"}, "values": {"band_gap_eV": 1.2, "gap_type": "indirect", "least_direct_gap_eV": 1.26, "band_gap_with_spin_orbit_eV": null}, "ground_state": {"method": "r²SCAN+rVV10", "program": "dft", "energy_above_hull_meV_per_atom": 71, "band_gap_eV": 0.37, "band_gap_with_spin_orbit_eV": 0.29, "magnetic_order": "antiferromagnetic"}, "notes_on_the_results": {"notes": ["HSE06 with spin–orbit coupling isn't set up here for magnets. The change that the coupling makes in r²SCAN+rVV10 would leave a gap of 1.12 eV, but what it does to this partly filled shell there needn't hold in HSE06.", "The remaining notes are on the crystal's structure and ground state.", "The crystal's relaxation began in space group P312 with 9 atoms in the primitive cell, and didn't keep that symmetry."]}, "run_times": {"this_property": ["HSE06 single point with band energies (18 atoms, 18 k-points, bands at 6 k-points, spin-polarised): 3.2 min on 32 vCPUs (Intel Xeon)."]}}